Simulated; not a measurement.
{"formula": "V4Cr3Co", "space_group": "Pmmm", "property": "orbital make-up of the electronic states", "method": {"name": "r²SCAN, with Löwdin's projections of the states", "program": "our DFT code", "known_error": "In our tests on 61 crystals, our DFT code and VASP agreed within 0.05 eV on a centre and 1 point on a share nine times in ten, but another choice of orbitals often changes a share by 10 to 60% of itself, and typically moves a centre by 0.1 eV, or by 0.3 for an early metal's d and 0.7 for a metal's p."}, "notes": ["Our DFT code projects the states on free atoms' orbitals, made orthogonal by Löwdin's method, and our own script averages over energy, so counts and shares are approximate.", "A shell's centre is the mean energy of the middle 80% of its filled states, over all its element's atoms, and its marks are the means around their 10% and 90% points. Its count includes its share of the bonds, so a formally empty shell has one too.", "Energies are from the Fermi level, and states are counted down to −12 eV, or −17 for V 3d and Cr 3d. A shell may have gaps between its marks, so its centre is a mean and needn't be a level. Weight in a distant band can pull a mark far out, and the centre too.", "Densities of states are of both spins, and are converged to about 5%, except beside narrow peaks and in dips. Those at the Fermi level are averaged over about 0.1 eV, so beside a steep edge they take in its tail.", "The rest of the states lies in shells that aren't named, such as most elements' outer s, or in no orbital, as between the atoms. Most metals' empty p shells aren't projected on, so their neighbours' counts and shares take in part of that weight.", "The remaining notes are on the crystal's structure and ground state.", "r²SCAN puts the magnetic metals Cr, Fe and Co too low in energy beside many of their compounds, so one that has been made can seem unstable, most of all where that element is among its competing phases.", "r²SCAN can give a metal moments that are too large, or that the real one lacks, and can choose the wrong order."], "caution": "The crystal's structure or ground state is in some doubt; see the notes after the results.", "structure": {"cell": {"a": 2.94, "b": 4.128, "c": 8.202}, "sites": [["V", "1a", 0, 0, 0], ["V", "1c", 0, 0, 0.5], ["V", "2r", 0, 0.5, 0.2497], ["Cr", "1f", 0.5, 0.5, 0], ["Cr", "2s", 0.5, 0, 0.2553], ["Co", "1h", 0.5, 0.5, 0.5]], "relaxed_in": "r²SCAN", "starting_structure": "a calculated one from the Alexandria database"}, "values": {"filled_shells": {"V 3d": {"electrons_per_atom": 3.9, "centre_eV": -1.9, "lower_mark_eV": -3.6, "upper_mark_eV": -0.5}, "Cr 3d": {"electrons_per_atom": 5.2, "centre_eV": -1.77, "lower_mark_eV": -3.4, "upper_mark_eV": -0.6}, "Co 3d": {"electrons_per_atom": 7.7, "centre_eV": -2.92, "lower_mark_eV": -4.1, "upper_mark_eV": -1.4}}, "states_at_the_fermi_level_per_eV_per_atom": 0.49, "mean_states_per_eV_per_atom_in_ranges_from_the_fermi_level": {"−1.5 to 0 eV": 1.31, "−0.3 to 0 eV": 0.61, "0 to 0.3 eV": 0.64, "0 to 1.5 eV": 0.81}, "shares_at_the_fermi_level_percent": {"V 3d": 52, "Cr 3d": 23, "Co 3d": 8, "the rest": 17}, "states_at_the_fermi_level_per_eV_per_atom_of_its_element": {"V 3d": 0.51, "Cr 3d": 0.3, "Co 3d": 0.31}}, "ground_state": {"method": "r²SCAN", "program": "our DFT code", "energy_above_hull_meV_per_atom": 46, "magnetic_order": "ferrimagnetic", "kind_of_order_is_decided_in_this_method": false}, "notes_on_the_results": {"notes": ["Within 1.5 eV of the Fermi level the density of states, per eV and atom and averaged over about 0.1 eV, is highest (1.85) at −1.05 eV. Within 1.5 eV of the Fermi level it is lowest (0.49) at the Fermi level.", "The remaining notes are on the crystal's structure and ground state.", "The magnetic order is undecided, since the lowest states are too close to rank with confidence."]}, "run_times": {"this_property": ["Our DFT code, r²SCAN single point with density of states (8 atoms, 540 k-points, 2,816-point k-mesh for the density of states, spin-polarised): 45 s on 16 vCPUs (AMD EPYC)."]}}